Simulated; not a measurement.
{"material": "amorphous Co₈₄Ta₁₆", "nominal_atomic_percent": {"Co": 84.0, "Ta": 16.0}, "how_its_cells_were_made": "The learned potential PET-OMat-S 1.0 cooled 4 melts of about 100 atoms (starting temperature 1900 to 2000 K) at 15 to 140 K/ps, with its pressure corrected to DFT's, to 45% of their starting temperature, and then to 300 K in a few ps. VASP, in r²SCAN at one k-point, with collinear spin from a ferromagnetic start, then relaxed each glass's atoms and volume at 0 K. So fast a quench leaves more disorder than a real glass has, and the composition may really crystallise or unmix.", "cell": "Number 3 of 4. One cell's values scatter about the glass's.", "atoms_in_the_cell": {"Co": 84, "Ta": 16}, "structure": {"method": "A learned potential's quench, relaxed in r²SCAN by VASP.", "cubic_cell_side_angstrom": 10.628, "positions_angstrom": {"Co": [[6.62, 4.27, 3.59], [10.11, 5.66, 2.2], [7.12, 4.13, 9.98], [2.58, 9.19, 3.4], [3.87, 4.84, 0.84], [4.84, 4.84, 9.27], [7.28, 0.73, 4.84], [8.92, 4.63, 4.03], [0.73, 5.14, 4.46], [1.41, 7.57, 5.12], [0.38, 0.34, 7.52], [5.42, 5.97, 2.25], [1.0, 6.41, 9.28], [2.73, 10.51, 1.24], [0.16, 4.35, 8.48], [4.92, 7.99, 3.56], [5.08, 8.36, 7.71], [8.68, 3.87, 1.3], [10.31, 8.73, 6.41], [10.54, 3.19, 2.64], [9.3, 3.04, 9.75], [1.79, 8.37, 10.63], [6.32, 9.78, 6.29], [5.05, 5.83, 4.54], [9.97, 4.78, 6.25], [1.85, 2.88, 4.05], [3.12, 6.48, 3.25], [3.79, 10.19, 6.99], [5.21, 10.53, 0.34], [5.46, 0.17, 8.68], [8.01, 7.75, 9.86], [0.14, 9.25, 4.02], [1.85, 4.68, 2.52], [7.52, 10.07, 9.33], [9.81, 2.37, 7.4], [7.89, 8.52, 7.53], [4.64, 1.9, 1.5], [4.62, 5.79, 6.92], [0.91, 2.2, 9.35], [0.58, 9.69, 1.67], [4.7, 10.07, 2.51], [4.1, 3.81, 3.06], [6.58, 0.73, 2.45], [6.71, 9.34, 3.75], [9.13, 8.22, 2.55], [2.4, 4.14, 9.42], [7.8, 6.08, 1.3], [1.06, 7.46, 2.59], [5.52, 2.07, 3.98], [6.96, 5.19, 5.85], [9.11, 5.45, 9.96], [3.29, 1.16, 3.31], [6.31, 7.53, 5.83], [9.49, 0.79, 9.27], [1.94, 6.11, 0.75], [5.87, 6.4, 0.07], [1.4, 3.04, 6.6], [6.11, 3.83, 7.62], [3.0, 4.73, 5.08], [8.29, 0.25, 7.11], [3.5, 9.54, 9.45], [9.91, 9.08, 8.83], [5.68, 8.5, 9.82], [2.58, 1.34, 7.8], [8.42, 4.38, 7.91], [9.82, 0.53, 5.37], [5.12, 3.75, 5.48], [10.22, 1.54, 0.92], [8.46, 9.0, 5.09], [3.4, 2.05, 5.53], [3.62, 3.67, 7.44], [3.16, 1.15, 9.99], [0.94, 0.87, 3.1], [7.47, 2.03, 8.47], [6.12, 3.72, 1.39], [9.69, 6.8, 8.14], [8.61, 6.7, 6.16], [4.58, 10.39, 4.78], [9.93, 6.99, 4.4], [0.38, 4.28, 0.36], [9.2, 9.86, 0.44], [8.18, 2.49, 3.1], [1.04, 10.51, 9.96], [10.35, 2.69, 4.89]], "Ta": [[8.99, 0.09, 2.87], [5.5, 1.56, 6.73], [1.74, 8.71, 7.89], [1.76, 5.78, 7.0], [6.77, 6.3, 8.26], [1.83, 10.59, 5.43], [7.58, 1.47, 0.42], [7.42, 6.81, 3.69], [7.03, 8.83, 1.31], [2.14, 2.53, 1.21], [10.13, 7.48, 0.43], [5.1, 2.52, 9.68], [3.67, 7.9, 5.72], [3.91, 8.02, 1.19], [7.93, 2.87, 5.81], [3.52, 6.8, 9.12]]}}, "density": {"method": "The volume that VASP's r²SCAN gave after the learned potential's quench.", "known_error": "Against 31 measured amorphous metals it was 3% high on average, and its root-mean-square error in a change was 9%.", "g_per_cm3": 10.9}}